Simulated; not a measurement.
{"formula": "Ag3Sn2Ge3P6", "space_group": "I-43m", "property": "point defect", "of": {"defect": "Se on P's site"}, "method": {"name": "HSE06 supercell at one k-point, with the atoms held where r²SCAN left them after a search in PBEsol, and corrected for its size", "program": "VASP 6.6.1, with our DFT code for the band gap and the permittivities, our DFT code for the step to the valence-band top, and pydefect 0.10.1 for the correction", "known_error": "Twenty donors' levels were 0.13 eV from measured ones on average, but the eight deeper than 0.1 eV were 0.3 off and the worst 1.2. Any check of this hybrid's levels against measurement, here or in the notes, used r²SCAN's step from the supercell's highest filled level to the valence-band top. None was repeated with the hybrid's own step, which is used here. That step is calculated in our DFT code, and is taken to be the same in VASP."}, "notes": ["Charges from +1 to −1 were calculated, in a supercell of 56 atoms whose images lie 10.5 Å apart. There, at one mean-value k-point, away from Γ, VASP relaxed twelve defect structures with PBEsol, and then, with r²SCAN, the best at each charge that the defect held. A relaxation stops, often at its first step in the second functional, once it is predicted to gain under 4 meV more in the first or 8 meV in the second, and that gain is counted. One that runs out of steps may have up to 50 meV left. The size correction (after Kumagai and Oba) uses a static permittivity of 19.5, from our DFT code's perturbation theory with r²SCAN. That functional gives this crystal a direct gap of only 0.35 eV, so the permittivity is a rough one, from a coarse k-mesh that avoids the points of high symmetry.", "Only the nearest neighbours are listed, so longer bonds may be left out."], "caution": "Some of these results are doubtful; see the notes after them.", "values": {"host_band_gap_eV": 0.5, "stable_charges": [1, -1], "further_charges_may_be_stable": true, "transition_levels": [{"charges": "+1/-1", "above_valence_band_eV": 0.44, "below_conduction_band_eV": 0.06}]}, "structure": {"cell": {"a": 10.541}, "sites": [["Ag", "12e", 0.1941, 0, 0], ["Sn", "8c", 0.2064, 0.2064, 0.2064], ["Ge", "12d", 0.25, 0.5, 0], ["P", "24g", 0.1253, 0.1253, 0.6341]], "relaxed_in": "r²SCAN", "starting_structure": "a measured one from the Crystallography Open Database"}, "ground_state": {"method": "r²SCAN", "program": "our DFT code", "energy_above_hull_meV_per_atom": 0, "magnetic_order": "none"}, "notes_on_the_results": {"notes": ["VASP then ran HSE06 on two of the defect's structures and on the perfect cell, with the atoms held. Those are the states that were stable in r²SCAN or might become so, and the hybrid hasn't tested any other charge. The valence-band top is the perfect cell's highest level, moved by HSE06's own step from its k-point to the true top, and the gap of 0.5 eV is HSE06's by our DFT code. These values leave out spin–orbit coupling, which hardly changes the ground state's gap. The step from the perfect cell's highest filled level to the valence-band top is 0.07 eV, by two HSE06 runs in our DFT code on r²SCAN's structures: the perfect supercell at its one k-point, and the crystal's own cell on a k-mesh. Having only one k-point shifts that level, usually downwards through the exact exchange, and counting the step from it cancels that error.", "As the Fermi level rises through the gap, the defect's charge goes from +1 to −1. (+1/−1) lies 0.44 eV above the valence-band top and 0.06 eV below the conduction-band bottom. It takes more than one electron at once, but there the charge 0 lies 0.05 eV higher by a hydrogen-like estimate, so near that a negative U isn't shown.", "Counting from the valence-band top, the study from r²SCAN's energies, in the same gap, has (+1/−1) at 0.44 eV.", "At a charge of +1, it has 2 Ge at 2.47 Å, 1 Sn at 2.77 Å and 1 Ag at 2.84 Å, where P had 2 Ge at 2.34 Å, 1 Ag at 2.60 Å and 1 Sn at 2.62 Å. At a charge of −1, it has 1 Ge at 2.40 Å, 1 Sn at 2.69 Å and 1 Ag at 2.81 Å, where P had 2 Ge at 2.34 Å, 1 Ag at 2.60 Å and 1 Sn at 2.62 Å (of which 1 Ge is now 3.25 Å away), and one Ge atom has moved 1.1 Å away from the defect's site.", "The level (+1/−1) lies so near the conduction-band bottom that the charge −1 may not be stable.", "The remaining notes are on the crystal's structure and ground state.", "The ground state's band edges weren't searched for again with spin–orbit coupling, so its gap with that may be too wide.", "In r²SCAN, a gap as narrow as this crystal's is often half the real one, or less."]}, "run_times": {"this_property": ["Our DFT code, r²SCAN single point (28 atoms, 3×3×3 k-mesh): 25 s on 4 vCPUs (AMD EPYC).", "Our DFT code, HSE06 single point with band energies (28 atoms, 3×3×3 k-mesh, bands at 4 k-points): 2.5 min on 32 vCPUs (AMD EPYC).", "Our DFT code, r²SCAN single point with band energies (28 atoms, 32 k-points, bands at 4 k-points): 43 s on 4 vCPUs (AMD EPYC).", "Our DFT code, r²SCAN DFPT permittivity and Born charges with their ground state (28 atoms, 3×3×3 k-mesh): 13 min on 16 vCPUs (AMD EPYC).", "Our DFT code, r²SCAN DFPT Γ-point phonons with their ground state (28 atoms, 3×3×3 k-mesh): 43 min on 16 vCPUs (AMD EPYC).", "pydefect, finite-size charge corrections, 13 runs: 2 to 4 s each on 4 vCPUs, summing to 29 s.", "Our DFT code, HSE06 single point of the perfect supercell for the step to the valence-band top (56 atoms, 1 k-point): 12 s on 16 vCPUs (Intel Xeon).", "Our DFT code, HSE06 single point with band edges for the step to the valence-band top (28 atoms, 64 k-points): 52 s on 16 vCPUs (Intel Xeon).", "Its runs, timed or not, include those on the perfect crystal, and the semilocal search for the defect's structures."]}}